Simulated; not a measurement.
{"formula": "SnO2", "space_group": "P4_2/mnm", "property": "sound speeds, the Debye temperature, and rough estimates of the thermal conductivity", "method": {"name": "Christoffel's equation for sound, starting from the crystal as relaxed in BLYP", "program": "dft", "run_in": "BLYP", "by_quantity": ["Debye temperature, longitudinal speed of sound, transverse speed of sound: BLYP, from the elastic constants"], "in_general": "The elastic constants, from strained cells in the ground state's own method, give the speeds and the Debye temperature. Cahill's model gives the conductivity of a glass, and Slack's formula a rough one for the crystal, with no scattering calculated and the anharmonicity guessed from Poisson's ratio. In our test on 51 measured crystals, with r²SCAN's elastic constants, Slack's was typically off by a factor of 2.6, either way. The ground state's own program gives the stresses. Our own scripts fit the elastic constants to them, and apply the published formulas."}, "values": {"longitudinal_sound_speed_of_a_polycrystal_in_km/s": 6.41, "shear_sound_speed_of_a_polycrystal_in_km/s": 3.56, "Debye_mean_of_the_sound_speeds_in_km/s": 3.87, "highest_sound_speed_in_any_direction_in_km/s": 7.4, "lowest_sound_speed_in_any_direction_in_km/s": 2.36, "acoustic_impedance_of_a_polycrystal_in_MRayl": 41.2, "Debye_temperature_from_the_elastic_constants_in_K": 490, "least_lattice_thermal_conductivity_at_300_K_by_Cahill's_model_in_W/(m_K)": 1.14, "lattice_thermal_conductivity_at_300_K_by_Slack's_formula_in_W/(m_K)": 16.5}, "structure": {"cell": {"a": 4.88, "c": 3.265}, "sites": [["Sn", "2a", 0, 0, 0], ["O", "4f", 0.3068, 0.3068, 0]], "relaxed_in": "BLYP", "starting_structure": "a measured one from the Crystallography Open Database"}, "notes_on_the_results": {"notes": ["Sound, from the elastic constants by the DFT code's BLYP: in a polycrystal 6.41 km/s lengthwise and 3.56 in shear, from a bulk modulus of 155 GPa, a shear modulus of 81.6 GPa and a density of 6.44 g/cm³. Its acoustic impedance is 41.2 MRayl.", "The three waves' speeds in km/s are 5.49, 5.09 and 3.53 along a; 7.40, 3.53 and 3.53 along c. Over all directions they range from 2.36 to 7.40.", "Debye temperature: 490 K, from a mean speed of 3.87 km/s, which is over the single crystal's directions and weights the slowest waves most.", "Cahill's model gives 1.14 W/(m K) at 300 K for the conductivity that its lattice would have as a glass, which is roughly the least that it could have.", "Slack's formula gives 17 W/(m K) at 300 K, for 6 atoms in the primitive cell and a Grüneisen parameter of 1.64, which is only guessed from Poisson's ratio, 0.28. No scattering of phonons was calculated."]}, "run_times": {"this_calculation": ["BLYP relaxation in a fixed cell for the elastic constants, 4 runs (6 atoms, 4,116 k-points): from 15 s (3 steps) to 94 s (4 steps) on 16 vCPUs (Intel Xeon), summing to 3.0 min."]}}